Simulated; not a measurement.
{"formula": "BaYAlTe4", "space_group": "P2_1/m", "property": "spin–orbit splittings at the band edges", "method": {"name": "r²SCAN with spin–orbit coupling", "program": "dft", "known_error": "In our tests on 11 semiconductors with no atom heavier than tellurium, r²SCAN's split-off energies were typically 5% under the measured ones (in Carrier and Wei, arXiv:cond-mat/0403409), while its gaps are usually too narrow, and its spin splittings have had only one test against measurement (Sakano et al., arXiv:1205.3005)."}, "notes": ["The bands, and so the gap, were made self-consistent with spin–orbit coupling, with no atom moved.", "The crystal has an inversion, which with time reversal keeps every level twofold, so no band's spins are split.", "Coordinates of k are in the reciprocal axes of the conventional cell.", "The remaining notes are on the crystal's structure and ground state.", "Without spin–orbit coupling, a narrow gap in r²SCAN+rVV10 of a compound of Sb, Te, Hg or Tl can be too wide as well as too narrow.", "With spin–orbit coupling a gap in r²SCAN+rVV10 is usually too narrow, so it needn't be nearer the real one than the gap without."], "values": {"r²SCAN_gap_without_the_coupling_eV": 1.12, "r²SCAN_gap_with_the_coupling_eV": 1.0, "valence_top_at": "Γ", "conduction_bottom_at": "zone-boundary point k = (0.5, 0, 0)", "valence_spin_splitting_meV": 0, "valence_spin_splitting_coefficient_α_eV_Å": 0, "conduction_spin_splitting_meV": 0, "conduction_spin_splitting_coefficient_α_eV_Å": 0}, "structure": {"cell": {"a": 7.229, "b": 7.581, "c": 9.169, "beta": 107.55}, "sites": [["Ba", "2e", 0.2245, 0.25, 0.0531], ["Y", "2e", 0.2327, 0.25, 0.5579], ["Al", "2e", 0.769, 0.25, 0.6752], ["Te", "2e", 0.5482, 0.25, 0.3995], ["Te", "2e", 0.5771, 0.25, 0.8703], ["Te", "4f", 0.0157, 0.5101, 0.7204]], "relaxed_in": "r²SCAN+rVV10", "starting_structure": "a calculated one from the Alexandria database"}, "ground_state": {"method": "r²SCAN+rVV10", "program": "dft", "energy_above_hull_meV_per_atom": 90, "magnetic_order": "none"}, "notes_on_the_results": {"notes": ["Without the coupling, neither edge is a threefold level that lies clear of the other bands, so no split-off energy is given."]}, "run_times": {"this_property": ["r²SCAN single point, 2 runs (14 atoms): 12 s (24 k-points) and 20 s (80 k-points) on 4 vCPUs (AMD EPYC).", "r²SCAN single point with band energies, 2 runs (14 atoms, 24 k-points): 11 s (bands at 30 k-points) and 15 s (bands at 74 k-points) on 16 vCPUs (AMD EPYC).", "r²SCAN+SOC single point with band energies (14 atoms, 24 k-points, with a search for the band edges over many further k-points): 24 s on 16 vCPUs (AMD EPYC).", "Together these used 15 vCPU-minutes."]}}